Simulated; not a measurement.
{"formula": "Ir4Zn3Ga", "space_group": "I4/mmm", "property": "Mössbauer parameters", "of": {"nucleus": "193Ir"}, "method": {"name": "r²SCAN", "program": "dft", "known_error": "These runs use's own PAW data, which differ from the ground state's."}, "notes": ["Spin–orbit coupling is left out, which can move the gradients at and beside Ir. In our tests it moved some heavy elements' by next to nothing, and Bi's in Bi₂Se₃ by over half.", "Where the asymmetry is near 1, the signs and Vzz's axis say little."], "values": {"sites": {"Ir": {"isomer_shift_mm_per_s": -1.2, "quadrupole_splitting_mm_per_s": 0.36, "Vzz_1e21_V_per_m2": 2.08, "asymmetry": 0.94, "Vzz_axis": "at right angles to c"}}}, "structure": {"cell": {"a": 4.251, "c": 12.018}, "sites": [["Ir", "8g", 0, 0.5, 0.1241], ["Zn", "2a", 0, 0, 0], ["Zn", "4e", 0, 0, 0.2483], ["Ga", "2b", 0, 0, 0.5]], "relaxed_in": "r²SCAN", "starting_structure": "a calculated one from the Alexandria database"}, "ground_state": {"method": "r²SCAN", "program": "dft", "energy_above_hull_meV_per_atom": 24, "magnetic_order": "none"}, "notes_on_the_results": {"notes": ["The parameters are for atoms at rest. Velocities are for the γ ray of 73 keV. The splitting has the sign of eQVzz, for the ground level's tabulated quadrupole moment Q of +751 mb (Stone, IAEA, INDC(NDS)-0833, 2021).", "By Löwdin's projections in the DFT code, Ir's d orbitals hold 8.37 electrons, and dxy + dx²−y² − (dxz + dyz)/2 − dz² is +0.05, with z along the axis of Vzz. These counts move charge from anions to cations, so they compare only between sites with like neighbours, and to about 0.03 electron. A positive imbalance makes Vzz more positive, but uneven p orbitals, which aren't counted, often outweigh it.", "The isomer shift is against Ir metal, from the density at the nucleus by a straight line that is fitted to the measured shifts of 7 sites. So few sites make the known error itself unsure, and five of them are complex ions, which we calculated in salts of our own choice.", "The remaining notes are on the crystal's structure and ground state.", "Spin–orbit coupling takes the ground state's density of states at the Fermi level from 0.36 to 0.44 per eV per atom."]}, "run_times": {"this_property": ["r²SCAN single point with electric field gradients (8 atoms, 4,000 k-points): 2.2 min on 4 vCPUs (Intel Xeon).", "r²SCAN single point with electric field gradients on a coarser k-mesh as a check (8 atoms, 1,728 k-points): 43 s on 4 vCPUs (Intel Xeon).", "r²SCAN single point (8 atoms, 800 k-points): 28 s on 4 vCPUs (AMD EPYC).", "Together these used 13 vCPU-minutes."]}}